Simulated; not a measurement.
{"formula": "MgCr2Ir3", "space_group": "P4/mmm", "property": "Mössbauer parameters", "of": {"nucleus": "193Ir"}, "method": {"name": "r²SCAN", "program": "dft", "known_error": "These runs use the DFT code's usual PAW data, as the ground state did."}, "notes": ["The hyperfine field rests on the calculated magnetic order, leaves out its orbital and dipolar parts, which can be as large, and isn't given as a value. It has hardly been tested at this nucleus, and may be several times off.", "Spin–orbit coupling is left out, which can move the gradients at and beside Ir. In our tests it moved some heavy elements' by next to nothing, and Bi's in Bi₂Se₃ by over half.", "The gradients are those of the magnetic state, whose order, uneven filling of the orbitals or slight distortion can give a site a gradient or an asymmetry that the structure's symmetry forbids.", "The remaining notes are on the crystal's structure and ground state.", "r²SCAN puts the magnetic metals Cr, Fe and Co too low in energy beside many of their compounds, so one that has been made can seem unstable, most of all where that element is among its competing phases.", "r²SCAN can give a metal moments that are too large, or that the real one lacks, and can choose the wrong order."], "structure": {"cell": {"a": 2.784, "c": 10.894}, "sites": [["Mg", "1a", 0, 0, 0], ["Cr", "2g", 0, 0, 0.334], ["Ir", "1d", 0.5, 0.5, 0.5], ["Ir", "2h", 0.5, 0.5, 0.1793]], "relaxed_in": "r²SCAN", "starting_structure": "a calculated one from the Alexandria database"}, "values": {"sites": {"Ir1": {"isomer_shift_mm_per_s": 0.96, "quadrupole_splitting_mm_per_s": 2.42, "Vzz_1e21_V_per_m2": 15.7, "asymmetry": 0, "Vzz_axis": "along c", "contact_hyperfine_field_T": null}, "Ir2": {"isomer_shift_mm_per_s": 0.93, "quadrupole_splitting_mm_per_s": 3.01, "Vzz_1e21_V_per_m2": 19.5, "asymmetry": 0, "Vzz_axis": "along c", "contact_hyperfine_field_T": null}}, "mean_isomer_shift_mm_per_s": 0.94}, "ground_state": {"method": "r²SCAN", "program": "dft", "energy_above_hull_meV_per_atom": 33, "magnetic_order": "antiferromagnetic"}, "notes_on_the_results": {"notes": ["The parameters are for atoms at rest. Velocities are for the γ ray of 73 keV. The splitting has the sign of eQVzz, for the ground level's tabulated quadrupole moment Q of +751 mb (Stone, IAEA, INDC(NDS)-0833, 2021). A site's number counts its element's sites in the structure's order.", "At Ir1 the calculation gives a contact hyperfine field of zero.", "At Ir2 the calculation gives a contact hyperfine field of zero.", "By Löwdin's projections in the DFT code, Ir1's d orbitals hold 7.98 electrons, and dxy + dx²−y² − (dxz + dyz)/2 − dz² is −0.10, with z along the axis of Vzz; Ir2's d orbitals hold 8.19 electrons, and dxy + dx²−y² − (dxz + dyz)/2 − dz² is −0.14, with z along the axis of Vzz. These counts move charge from anions to cations, so they compare only between sites with like neighbours, and to about 0.03 electron. A positive imbalance makes Vzz more positive, but uneven p orbitals, which aren't counted, often outweigh it.", "The isomer shift is against Ir metal, from the density at the nucleus by a straight line that is fitted to the measured shifts of 7 sites. So few sites make the known error itself unsure, and five of them are complex ions, which we calculated in salts of our own choice."]}, "run_times": {"this_property": ["r²SCAN single point with electric field gradients (12 atoms, 1,024 k-points, spin-polarised): 5.7 min on 4 vCPUs (Intel Xeon).", "r²SCAN single point with electric field gradients on a coarser k-mesh as a check (12 atoms, 675 k-points, spin-polarised): 3.6 min on 4 vCPUs (Intel Xeon).", "r²SCAN single point (12 atoms, 576 k-points, spin-polarised): 41 s on 16 vCPUs (AMD EPYC).", "Together these used 48 vCPU-minutes."]}}